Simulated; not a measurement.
{"film": "hydrogenated amorphous silicon, with 10% H", "gas": "HF", "method": "Plane-wave PAW DFT in VASP 6.6.1, at Γ, in fixed periodic cells with one neutral molecule or atom of the gas. The learned potential PET-MAD-S 1.6, with D3, proposed the sites and paths, and chose the optimiser's steps. Any structure here was then relaxed on r²SCAN+rVV10's own forces, with a cutoff of 400 eV and VASP's standard PAW datasets for most non-metals. Those settings also gave the vibrations, and leave multiple bonds such as N₂'s about 1% too long. Energies are single points at those structures, with more accurate datasets and a cutoff of 600 eV, in r²SCAN+rVV10, rev-vdW-DF2, PBE0-D3(BJ) and r²SCAN. The last lacks long-range dispersion, and any of them may prefer another site or path than the first's. Spin is assumed to be absent. Energies have no zero-point or thermal term, unless they say so.", "cells": "The film is modelled by 6 periodic cells, with no surface, which were chosen from 20 for a low energy, a wide gap and few dangling bonds. First learned NEP potentials quenched them from the melt at a median of about 20 K/ps and a chosen density, with springs against gas molecules, and the learned PET-MAD-S 1.6 annealed those. r²SCAN, in an earlier build of our DFT code, then aged each by keeping whichever of over 100 local disturbances lowered it, and r²SCAN+rVV10 relaxed it to zero stress. This case tried 5 of them, with their atoms relaxed again in VASP.", "check_against_measurements": "This case has no verdict of its own. r²SCAN+rVV10's medians, with zero-point energy, were compared with measurements by marks that were set beforehand. For He, Ne, H₂, O₂, Ar and N₂ in plain, melt-quenched amorphous SiO₂ they're 0.07 eV from silica glass's heats of solution on average, and five bind too strongly. That passes the mark of 0.1 eV, but is 64% of their mean size, so it shows little more than that they're small. SiO₂ of ordinary density that was built by bond switching does the same.", "known_errors": "These are in r²SCAN+rVV10, with percentages of the values' mean size. A case's cells scatter by 0.12 eV (33%) on average, as a standard deviation, so a median of five is itself rough. In cells of 22 films, nearly all of light elements, eight k-points, relaxing at the final settings, or single points in a second code (our DFT code) each moved the value by at most 0.006 eV (under 2%) on average, as did eight copies of the cell with one molecule, in the learned potential. A harder search from another seed found a site more than 0.05 eV lower in 1 of 30 cells, by 0.38 eV (57% of that one).", "film_alone": {"atoms_in_a_cell": {"H": 12, "Si": 108}, "density_g_per_cm3": 2.16, "median_gap_at_Γ_eV": {"r²SCAN+rVV10": 1.17, "rev-vdW-DF2": 1.01, "PBE0-D3(BJ)": 2.23, "r²SCAN": 1.18}}, "definitions": "A cell's energy of solution is that of moving one molecule or atom from the vacuum to the lowest site found in that cell, and is negative where it binds. The gas has to stay whole, with no new covalent bond, though it may bind to a metal's ion, and H₂O, NH₃, HF and H₂ to any cation. The potential relaxed it from dozens of starts in each cell, and r²SCAN+rVV10 from the lowest few of those. A real film also has rare sites that cells so small lack, which could hold the first of a gas more tightly. The gas's vibrations are harmonic, with the film held. One whose force constant is negative or under 0.05 eV/Å² is listed as soft, and is raised to that wherever it's used. The film's strain energy is that of its atoms as they stand, with the gas taken away, minus the relaxed film's. Two of the film's atoms count as bonded up to 0.33 Å beyond their covalent radii's sum, but not a metal to a metal, Si or Ge, nor two cations that only share an edge. A bond is listed as broken or made only if their distance also changes by more than 0.5 Å.", "cells_with_a_value": 5, "doubts": ["Some of these results are doubtful; see the notes after them."], "free_gas_in_r²SCAN+rVV10": {"bonds_Å": [0.929], "wavenumbers_per_cm": [4100]}, "median_energy_of_solution_eV": {"r²SCAN+rVV10": -0.36, "rev-vdW-DF2": -0.32, "PBE0-D3(BJ)": -0.29, "r²SCAN": -0.21}, "methods_with_dispersion_agree": {"on_the_sign": true, "spread_eV": 0.07, "as_a_percent_of_r²SCAN+rVV10's": 19}, "r²SCAN+rVV10's_median_with_the_gas's_zero-point_energy_eV": -0.33, "by_cell": {"cell 1": {"energy_above_the_free_gas_eV": {"r²SCAN+rVV10": -0.37, "rev-vdW-DF2": -0.32, "PBE0-D3(BJ)": -0.29, "r²SCAN": -0.23}, "r²SCAN+rVV10": {"zero-point_energy_above_the_free_gas's_eV": 0.04, "gas's_wavenumbers_per_cm": [70, 80, 170, 390, 440, 3550], "gas's_bonds_Å": [0.951], "nearest_contacts_Å": "H···H 1.51, H···H 2.27, H···H 2.54, H···Si 2.74, F···Si 2.87, F···Si 3.34", "gas's_Bader_charge": -0.08, "from_its_centre_to_the_untouched_film's_nearest_atom_Å": 2.31, "film's_largest_move_Å": "H 0.11", "film's_strain_energy_eV": 0.02, "film's_bonds_changed": "none", "gas's_atoms_from_its_centre_Å": "F 0.04 0.02 0.02; H -0.71 -0.39 -0.40", "film's_atoms_within_4_Å_of_that_centre": "H -1.86 -0.93 -1.22; H -1.99 -1.45 1.16; H 0.38 -1.30 -2.50; Si 2.53 0.40 1.39; Si -1.99 2.58 0.74; Si -1.36 2.70 -1.58; Si 1.11 0.61 3.24; Si 2.76 2.20 -0.17; Si -0.46 2.40 2.61; Si -3.34 -0.62 -1.14; H -0.07 -3.28 1.45; Si 0.90 3.28 -1.31; Si -2.36 -1.24 2.59; H 3.09 0.08 -2.34; Si -0.36 -0.99 -3.76; Si -0.36 -1.14 3.76; Si -3.78 1.07 0.50; Si -1.60 1.14 -3.46"}}, "cell 2": {"energy_above_the_free_gas_eV": {"r²SCAN+rVV10": -0.24, "rev-vdW-DF2": -0.2, "PBE0-D3(BJ)": -0.16, "r²SCAN": -0.08}, "r²SCAN+rVV10": {"zero-point_energy_above_the_free_gas's_eV": 0.03, "gas's_wavenumbers_per_cm": [80, 120, 210, 390, 460, 3270], "gas's_bonds_Å": [0.962], "nearest_contacts_Å": "H···Si 2.28, H···Si 2.37, F···Si 2.88, F···Si 2.97, H···Si 2.98, F···Si 3.15", "gas's_Bader_charge": -0.14, "from_its_centre_to_the_untouched_film's_nearest_atom_Å": 2.89, "film's_largest_move_Å": "Si 0.10", "film's_strain_energy_eV": 0.03, "film's_bonds_changed": "none", "gas's_atoms_from_its_centre_Å": "F 0.02 0.02 -0.04; H -0.43 -0.43 0.68", "film's_atoms_within_4_Å_of_that_centre": "Si 1.42 1.38 -2.16; Si 1.25 -1.06 -2.51; Si -1.06 -0.17 2.86; Si 1.75 -2.54 -0.69; Si -1.34 -2.30 1.83; Si -2.08 1.73 1.90; Si -2.27 0.72 -2.30; Si -0.68 2.36 -2.33; Si 1.90 2.44 1.59; Si -3.23 1.28 -0.19; Si -1.01 -0.97 -3.33; Si -0.39 3.30 1.43; Si 0.08 -3.60 0.47; Si 3.23 -1.72 0.91; Si 3.52 0.58 1.26; Si 2.27 2.96 -0.66"}}, "cell 3": {"energy_above_the_free_gas_eV": {"r²SCAN+rVV10": -0.41, "rev-vdW-DF2": -0.39, "PBE0-D3(BJ)": -0.33, "r²SCAN": -0.27}, "r²SCAN+rVV10": {"zero-point_energy_above_the_free_gas's_eV": 0.04, "gas's_wavenumbers_per_cm": [40, 50, 120, 380, 390, 3710], "gas's_bonds_Å": [0.944], "nearest_contacts_Å": "H···H 1.60, H···H 2.69, H···H 2.87, H···H 2.93, H···Si 2.95, H···H 3.02", "gas's_Bader_charge": -0.06, "from_its_centre_to_the_untouched_film's_nearest_atom_Å": 2.43, "film's_largest_move_Å": "H 0.07", "film's_strain_energy_eV": 0.01, "film's_bonds_changed": "none", "gas's_atoms_from_its_centre_Å": "F 0.02 0.04 -0.01; H -0.35 -0.78 0.27", "film's_atoms_within_4_Å_of_that_centre": "H -0.90 -2.13 0.92; H -0.63 -1.27 -2.55; H -2.18 0.90 1.98; H 1.23 -1.93 2.11; Si 2.46 1.66 -1.45; H -2.42 -1.87 -1.50; Si 2.65 -1.86 1.63; H -3.18 -0.82 1.72; Si 3.09 -0.61 -2.01; Si -0.95 -0.29 -3.61; Si 0.69 2.73 -2.51; Si -1.20 -3.58 0.63"}}, "cell 4": {"energy_above_the_free_gas_eV": {"r²SCAN+rVV10": -0.32, "rev-vdW-DF2": -0.27, "PBE0-D3(BJ)": -0.23, "r²SCAN": -0.18}, "r²SCAN+rVV10": {"zero-point_energy_above_the_free_gas's_eV": 0.04, "gas's_wavenumbers_per_cm": [70, 80, 170, 430, 450, 3560], "gas's_bonds_Å": [0.95], "nearest_contacts_Å": "H···H 1.47, H···Si 2.62, F···H 2.64, H···H 2.70, F···H 2.77, F···Si 3.16", "gas's_Bader_charge": -0.08, "from_its_centre_to_the_untouched_film's_nearest_atom_Å": 2.22, "film's_largest_move_Å": "H 0.16", "film's_strain_energy_eV": 0.03, "film's_bonds_changed": "none", "gas's_atoms_from_its_centre_Å": "F -0.01 -0.02 0.04; H 0.21 0.29 -0.83", "film's_atoms_within_4_Å_of_that_centre": "H 0.58 0.84 -2.14; H -2.12 -1.31 0.95; H 2.53 -0.43 1.05; H -2.26 0.75 -1.82; Si -1.95 -0.89 2.38; Si 2.17 -0.34 2.50; Si -0.29 2.70 2.04; Si 0.23 -1.46 3.10; Si 0.80 -0.04 -3.36; Si 0.51 3.50 -0.16; Si 0.97 -3.46 -0.54; Si 0.64 -2.34 -2.77; H 3.15 1.83 -0.83; Si -2.14 1.35 2.87; H -2.43 -2.92 -0.88; Si 0.23 -3.47 1.87; Si 1.85 1.95 2.96"}}, "cell 5": {"energy_above_the_free_gas_eV": {"r²SCAN+rVV10": -0.36, "rev-vdW-DF2": -0.38, "PBE0-D3(BJ)": -0.31, "r²SCAN": -0.21}, "r²SCAN+rVV10": {"zero-point_energy_above_the_free_gas's_eV": 0.04, "gas's_wavenumbers_per_cm": [90, 90, 120, 480, 510, 3410], "gas's_bonds_Å": [0.956], "nearest_contacts_Å": "H···Si 2.40, H···H 2.68, H···Si 2.74, F···H 2.79, F···H 2.90, H···H 3.14", "gas's_Bader_charge": -0.11, "from_its_centre_to_the_untouched_film's_nearest_atom_Å": 2.64, "film's_largest_move_Å": "Si 0.46", "film's_strain_energy_eV": 0.04, "film's_bonds_changed": "none", "gas's_atoms_from_its_centre_Å": "F 0.04 -0.02 0.02; H -0.72 0.46 -0.31", "film's_atoms_within_4_Å_of_that_centre": "H -1.94 -1.65 0.79; H 0.41 2.33 1.47; H 2.66 0.32 1.22; Si 0.94 -2.00 -2.31; Si -0.51 1.79 -2.70; Si -2.33 2.03 -1.14; Si 1.25 2.79 -1.59; Si 0.43 3.45 0.48; H 0.47 -2.38 2.68; Si -3.21 -1.66 0.00; H -2.50 1.86 1.86; Si 0.03 -0.28 -3.63; Si 3.12 1.38 -1.54; H 2.94 -1.45 1.86; Si 3.47 1.50 0.82; Si 3.19 -0.92 -2.12; H -0.04 1.39 3.74"}}}, "notes_on_the_results": {"doubts": ["The gas broke up or bonded to the film in 140 of the learned potential's 1272 relaxations to a site. Those runs are left out. Many starts force it into tight places, so that share isn't a likelihood. Such a reaction could hold it more tightly, or carry it through in another form."]}, "run_times": ["r²SCAN+rVV10 relaxation and vibrations of the free gas, in VASP (2 atoms): 341 s on 16 vCPUs (Intel Xeon).", "single points in r²SCAN+rVV10, then rev-vdW-DF2, then r²SCAN, then PBE0-D3(BJ), in VASP, 16 runs (2 to 122 atoms): 238 to 3,192 s each on 16 vCPUs (AMD EPYC, Intel Xeon).", "r²SCAN+rVV10 relaxation of the film alone, in VASP, 8 runs (120 atoms): 241 to 763 s each on 16 vCPUs (AMD EPYC, Intel Xeon).", "the search for sites and paths with the learned potential PET-MAD-S 1.6, 5 runs (122 atoms): 1,564 to 10,305 s each on 16 vCPUs (AMD EPYC, Intel Xeon).", "r²SCAN+rVV10 relaxation of the gas at a site, in VASP, 16 runs (122 atoms): 198 to 1,243 s each on 16 vCPUs (AMD EPYC, Intel Xeon).", "r²SCAN+rVV10 search for the saddle at a top, in VASP, 21 runs (122 atoms): 337 to 3,579 s each on 16 vCPUs (AMD EPYC, Intel Xeon).", "r²SCAN+rVV10 relaxations from both sides of the highest top, in VASP, 5 runs (122 atoms): 2,246 to 3,365 s each on 16 vCPUs (AMD EPYC, Intel Xeon).", "single points in r²SCAN+rVV10, in VASP, 10 runs (120 atoms): 316 to 715 s each on 16 vCPUs (AMD EPYC, Intel Xeon).", "r²SCAN+rVV10 vibrations of the gas in the held film, in VASP, 10 runs (122 atoms): 741 to 1,516 s each on 16 vCPUs (AMD EPYC, Intel Xeon)."]}